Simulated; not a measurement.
{"formula": "InTeI", "space_group": "P2_1/c", "property": "infrared spectrum", "method": {"name": "r²SCAN+rVV10, from the harmonic vibrations at Γ and the Born charges, with the response to a field in r²SCAN", "program": "dft", "known_error": "In our tests of r²SCAN on 200 measured infrared and Raman lines of 41 crystals, half of the frequencies were within 1.6% and nine in ten within 7%, soft ones worst, but no intensity was compared with a measurement."}, "notes": ["By symmetry, the optical modes are 9Ag + 9Bg, seen in Raman spectra alone; and 8Au + 7Bu, seen in infrared spectra alone.", "Only a few kinds of bond are examined in naming a mode's motion, so it may also stretch others.", "The lines are at their harmonic, transverse frequencies. Stability away from Γ wasn't calculated. Intensities are areas, averaged over directions and for a mole of the formula as it's written. A relative one has the largest as 100, and is null where symmetry forbids the line. Brackets give the direction of the field that is absorbed. Only the main shares of the kinetic energy are given.", "The values leave out spin–orbit coupling.", "The remaining notes are on the crystal's structure and ground state.", "The gap in r²SCAN+rVV10 is typically 20 to 30% too narrow, by our tests.", "With spin–orbit coupling a gap in r²SCAN+rVV10 is usually too narrow, so it needn't be nearer the real one than the gap without."], "caution": "Some of these results are doubtful; see the notes after them.", "structure": {"cell": {"a": 8.061, "b": 7.739, "c": 8.412, "beta": 116.94}, "sites": [["In", "4e", 0.0327, 0.1957, 0.3874], ["Te", "4e", 0.1921, 0.6384, 0.9348], ["I", "4e", 0.3362, 0.1101, 0.1004]], "relaxed_in": "r²SCAN+rVV10", "starting_structure": "a measured one from the Crystallography Open Database"}, "values": {"infrared_active_lines": 15, "strongest_line_cm-1": 150, "its_intensity_km_per_mol": 92.9, "total_intensity_km_per_mol": 272, "highest_polar_longitudinal_frequency_cm-1": 199, "lines": [{"frequency_cm-1": 25, "symmetry": "Ag", "relative_intensity": null, "raman_active": true, "kinetic_energy": "I 51%, Te 26%, In 23%"}, {"frequency_cm-1": 27, "symmetry": "Bg", "relative_intensity": null, "raman_active": true, "kinetic_energy": "I 48%, Te 27%, In 25%"}, {"frequency_cm-1": 31, "symmetry": "Bu (⊥ b)", "relative_intensity": 7, "raman_active": false, "kinetic_energy": "I 71%, In 18%"}, {"frequency_cm-1": 33, "symmetry": "Ag", "relative_intensity": null, "raman_active": true, "kinetic_energy": "In 53%, Te 31%, I 16%"}, {"frequency_cm-1": 35, "symmetry": "Au (∥ b)", "relative_intensity": 0, "raman_active": false, "kinetic_energy": "In 40%, I 38%, Te 22%"}, {"frequency_cm-1": 38, "symmetry": "Au (∥ b)", "relative_intensity": 5, "raman_active": false, "kinetic_energy": "I 86%"}, {"frequency_cm-1": 42, "symmetry": "Bg", "relative_intensity": null, "raman_active": true, "kinetic_energy": "I 80%"}, {"frequency_cm-1": 46, "symmetry": "Ag", "relative_intensity": null, "raman_active": true, "kinetic_energy": "I 93%"}, {"frequency_cm-1": 48, "symmetry": "Bg", "relative_intensity": null, "raman_active": true, "kinetic_energy": "I 71%, In 20%"}, {"frequency_cm-1": 49, "symmetry": "Bu (⊥ b)", "relative_intensity": 11, "raman_active": false, "kinetic_energy": "I 80%"}, {"frequency_cm-1": 50, "symmetry": "Ag", "relative_intensity": null, "raman_active": true, "kinetic_energy": "I 68%, In 20%"}, {"frequency_cm-1": 53, "symmetry": "Au (∥ b)", "relative_intensity": 13, "raman_active": false, "kinetic_energy": "I 71%, In 15%"}, {"frequency_cm-1": 66, "symmetry": "Bu (⊥ b)", "relative_intensity": 1, "raman_active": false, "kinetic_energy": "Te 42%, In 37%, I 21%"}, {"frequency_cm-1": 67, "symmetry": "Bg", "relative_intensity": null, "raman_active": true, "kinetic_energy": "In 49%, I 29%, Te 22%"}, {"frequency_cm-1": 72, "symmetry": "Ag", "relative_intensity": null, "raman_active": true, "kinetic_energy": "In 46%, Te 38%, I 15%"}, {"frequency_cm-1": 73, "symmetry": "Au (∥ b)", "relative_intensity": 4, "raman_active": false, "kinetic_energy": "Te 48%, In 37%"}, {"frequency_cm-1": 80, "symmetry": "Bg", "relative_intensity": null, "raman_active": true, "kinetic_energy": "Te 51%, In 29%, I 20%"}, {"frequency_cm-1": 116, "symmetry": "Au (∥ b)", "relative_intensity": 0, "raman_active": false, "kinetic_energy": "Te 83%"}, {"frequency_cm-1": 118, "symmetry": "Ag", "relative_intensity": null, "raman_active": true, "kinetic_energy": "Te 80%, I 16%"}, {"frequency_cm-1": 121, "symmetry": "Bu (⊥ b)", "relative_intensity": 4, "raman_active": false, "kinetic_energy": "Te 72%, I 20%"}, {"frequency_cm-1": 134, "symmetry": "Ag", "relative_intensity": null, "raman_active": true, "kinetic_energy": "Te 52%, In 43%", "motion": "stretches In–Te"}, {"frequency_cm-1": 138, "symmetry": "Bg", "relative_intensity": null, "raman_active": true, "kinetic_energy": "Te 83%", "motion": "stretches In–Te"}, {"frequency_cm-1": 141, "symmetry": "Bg", "relative_intensity": null, "raman_active": true, "kinetic_energy": "Te 57%, In 36%", "motion": "stretches In–Te"}, {"frequency_cm-1": 150, "symmetry": "Bu (⊥ b)", "relative_intensity": 100, "raman_active": false, "kinetic_energy": "Te 57%, In 42%", "motion": "stretches In–Te"}, {"frequency_cm-1": 160, "symmetry": "Au (∥ b)", "relative_intensity": 4, "raman_active": false, "kinetic_energy": "In 59%, Te 40%", "motion": "stretches In–Te"}, {"frequency_cm-1": 166, "symmetry": "Au (∥ b)", "relative_intensity": 95, "raman_active": false, "kinetic_energy": "In 52%, Te 25%, I 23%", "motion": "stretches In–Te and In–I"}, {"frequency_cm-1": 168, "symmetry": "Bu (⊥ b)", "relative_intensity": 12, "raman_active": false, "kinetic_energy": "In 55%, I 29%, Te 17%", "motion": "stretches In–I and In–Te"}, {"frequency_cm-1": 177, "symmetry": "Ag", "relative_intensity": null, "raman_active": true, "kinetic_energy": "In 52%, Te 32%, I 16%", "motion": "stretches In–Te"}, {"frequency_cm-1": 180, "symmetry": "Au (∥ b)", "relative_intensity": 4, "raman_active": false, "kinetic_energy": "In 53%, Te 28%, I 19%", "motion": "stretches In–Te"}, {"frequency_cm-1": 180, "symmetry": "Bg", "relative_intensity": null, "raman_active": true, "kinetic_energy": "In 57%, I 34%", "motion": "stretches In–I"}, {"frequency_cm-1": 183, "symmetry": "Ag", "relative_intensity": null, "raman_active": true, "kinetic_energy": "In 55%, Te 24%, I 21%", "motion": "stretches In–Te and In–I"}, {"frequency_cm-1": 185, "symmetry": "Bg", "relative_intensity": null, "raman_active": true, "kinetic_energy": "In 72%, Te 28%", "motion": "stretches In–Te"}, {"frequency_cm-1": 191, "symmetry": "Bu (⊥ b)", "relative_intensity": 33, "raman_active": false, "kinetic_energy": "In 66%, Te 23%", "motion": "stretches In–Te"}]}, "ground_state": {"method": "r²SCAN+rVV10", "program": "dft", "energy_above_hull_meV_per_atom": 0, "magnetic_order": "none"}, "notes_on_the_results": {"notes": ["The second strongest line, at 166 cm⁻¹, is 95% as strong as the strongest, so a small error could make them change places.", "The Born charges, as means over directions and each element's atoms, are 2.53 for In, −1.19 for Te and −1.33 for I. A line's dipole needn't follow from the mean Born charges, since their principal values run from 1.61 to 3.31 for In, from −2.33 to −0.30 for Te and from −2.00 to −0.93 for I."]}, "run_times": {"this_property": ["r²SCAN+rVV10 finite-difference Γ-point phonons with their ground state (12 atoms, 32 k-points): 91 s on 16 vCPUs (Intel Xeon).", "r²SCAN DFPT permittivity and Born charges with their ground state (12 atoms, 32 k-points, 120-point k-mesh for the density and further k-points of its own for the field's response): 94 s on 16 vCPUs (AMD EPYC).", "Together these used 49 vCPU-minutes."]}}